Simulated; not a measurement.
{"formula": "PtRu2(NH3)10Cl10", "space_group": "C2/m", "property": "Bader charges", "method": {"name": "r²SCAN+rVV10, with Bader's analysis of the density", "program": "our DFT code", "known_error": "In our tests on over 100 crystals, our DFT code's and VASP's mean charges of an element differed by 0.01 e in the median, and by about 0.3 e at most, in perchlorates, where our DFT code's match a calculation with all the electrons."}, "notes": ["Sites are numbered by element in the order of the structure's list, and are given only where an element's atoms differ by 0.05 e or more.", "A Bader charge is not an oxidation state: in a salt it's usually smaller, and in an alloy it also counts how the atoms share the space.", "Our own script averages the atoms' charges, and gives any maximum of the density on a bond between two like atoms of a non-metal or metalloid to those atoms.", "The values leave out spin–orbit coupling.", "The remaining notes are on the crystal's structure and ground state.", "Without a U, the gap in r²SCAN+rVV10 of a compound with moments on an open d shell can be several times too narrow.", "The magnetic orders were compared without spin–orbit coupling, which is strong on Ru, and can change which is lowest.", "r²SCAN+rVV10 can choose the wrong magnetic order, or give one to a crystal that really has none."], "caution": "The crystal's structure or ground state is in some doubt; see the notes after the results.", "values": {"mean_charges_e": {"Pt": 1.08, "Ru": 1.36, "N": -1.13, "H": 0.43, "Cl": -0.54}, "charges_of_unlike_sites_e": {"Cl1": -0.45, "Cl2": -0.46, "Cl3": -0.58, "Cl4": -0.45, "Cl5": -0.76}, "mean_basin_volumes_Å3": {"Pt": 14.2, "Ru": 13.1, "N": 14.0, "H": 3.4, "Cl": 29.1}}, "structure": {"cell": {"a": 11.037, "b": 7.915, "c": 13.287, "beta": 99.38}, "sites": [["Pt", "2a", 0, 0, 0], ["Ru", "4i", 0.3265, 0, 0.6985], ["N", "4i", 0.5019, 0, 0.7873], ["N", "8j", 0.1135, 0.3088, 0.394], ["N", "8j", 0.2348, 0.3122, 0.2084], ["H", "4i", 0.4339, 0, 0.2611], ["H", "8j", 0.0186, 0.3973, 0.8339], ["H", "8j", 0.0216, 0.2829, 0.38], ["H", "8j", 0.1325, 0.344, 0.4691], ["H", "8j", 0.1584, 0.1968, 0.3888], ["H", "8j", 0.182, 0.2964, 0.1385], ["H", "8j", 0.18, 0.1556, 0.8057], ["H", "8j", 0.2577, 0.3031, 0.7567], ["Cl", "4g", 0, 0.2929, 0], ["Cl", "4i", 0.0102, 0, 0.1775], ["Cl", "4i", 0.1318, 0, 0.5983], ["Cl", "4i", 0.2144, 0, 0.0208], ["Cl", "4i", 0.3197, 0, 0.3776]], "relaxed_in": "r²SCAN+rVV10", "starting_structure": "a calculated one from the Materials Cloud three-dimensional crystals database, as copied in the data set Massive Atomic Diversity"}, "ground_state": {"method": "r²SCAN+rVV10", "program": "our DFT code", "energy_above_hull_meV_per_atom": 46, "magnetic_order": "ferromagnetic", "kind_of_order_is_decided_in_this_method": false}, "notes_on_the_results": {"notes": ["The remaining notes are on the crystal's structure and ground state.", "The magnetic order is undecided, since the lowest states are too close to rank with confidence.", "The gap depends on the order: in r²SCAN+rVV10 and on the same k-points, another state, with opposed spins and no net moment, has a gap that is 0.05 eV wider."]}, "run_times": {"this_property": ["Our DFT code, r²SCAN+rVV10 single point with Bader charges (53 atoms, 72 k-points, spin-polarised): 94 s on 16 vCPUs (Intel Xeon)."]}}